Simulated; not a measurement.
{"formula": "Ni6Ge2Si", "space_group": "P-62m", "property": "Bader charges", "method": {"name": "r²SCAN, with Bader's analysis of the density", "program": "our DFT code", "known_error": "In our tests on over 100 crystals, our DFT code's and VASP's mean charges of an element differed by 0.01 e in the median, and by about 0.3 e at most, in perchlorates, where our DFT code's match a calculation with all the electrons."}, "notes": ["Sites are numbered by element in the order of the structure's list, and are given only where an element's atoms differ by 0.05 e or more.", "A Bader charge is not an oxidation state: in a salt it's usually smaller, and in an alloy it also counts how the atoms share the space.", "Our own script averages the atoms' charges, and gives any maximum of the density on a bond between two like atoms of a non-metal or metalloid to those atoms.", "Electrons between the atoms, as in an electride, count as an atom's unless the density has a maximum there."], "values": {"mean_charges_e": {"Ni": -0.12, "Ge": 0.07, "Si": 0.59}, "charges_of_unlike_sites_e": {"Ni1": -0.25, "Ni2": 0.01}, "mean_basin_volumes_Å3": {"Ni": 11.3, "Ge": 13.3, "Si": 9.7}}, "structure": {"cell": {"a": 6.167, "c": 3.154}, "sites": [["Ni", "3f", 0.2587, 0, 0], ["Ni", "3g", 0.6155, 0, 0.5], ["Ge", "2c", "1/3", "2/3", 0], ["Si", "1b", 0, 0, 0.5]], "relaxed_in": "r²SCAN", "starting_structure": "a calculated one from the Open Quantum Materials Database"}, "ground_state": {"method": "r²SCAN", "program": "our DFT code", "energy_above_hull_meV_per_atom": 0, "magnetic_order": "none"}, "run_times": {"this_property": ["Our DFT code, r²SCAN single point with Bader charges (9 atoms, 1,024 k-points): 56 s on 4 vCPUs (AMD EPYC)."]}}